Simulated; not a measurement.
{"formula": "DyCuPb", "space_group": "P6_3/mmc", "property": "optical response and colour of a metal", "method": {"name": "r²SCAN", "program": "our DFT code", "known_error": "In our tests on 21 metals, its reflectance near 633 nm missed the measured one by 4 percentage points in the median, but by 19 to 28 in copper, TiN and AuAl₂, and in an earlier test by 38 in VN."}, "notes": ["The spectrum is that of independent particles, without local fields or spin–orbit coupling. The free electrons' damping isn't calculated, but taken as 0.1 eV. The transitions between bands are smeared by 0.1 eV, and their lifetimes, which would smooth peaks and dips, are left out.", "A reflectance is a flat surface's at normal incidence, and the colour is that of its mirror reflection in daylight. They and ε are means over polarisations. The film is free-standing and has that mean ε, and the sunlight is AM1.5G. The sphere is far smaller than the wavelength, and a value for a range is a mean over photon energy. The dip is the lowest clear local minimum from 390 to 750 nm, and its place is only rough.", "r²SCAN puts the filled d bands of Cu too high, so any transitions from them begin too low, in a true metal by some tenths of an eV. The 4f electrons of Dy are held in the core, so every transition from or to them is missing.", "The lowest plasmon is taken as the first energy at which ε₁ rises through zero with an ε₂ under 2, or under 5 if that zero is sharp. The strongest peak of energy loss can lie far higher. Over 8 eV ε₁ often grazes zero, so the plasmon can be many eV wide, and another zero could have counted. Its energy hasn't been tested against measurement.", "The remaining notes are on the crystal's structure and ground state.", "A real form can lie above another if it is made at high pressure or temperature. DFT can also misrank two forms, as r²SCAN puts rutile above anatase, and hcp Co above bcc.", "Dy is calculated as trivalent, with its 4f electrons held in the core, so their moment and levels are left out. Its PAW file is pslibrary's, regenerated with an added f projector that was set by agreement with VASP.", "The ground state's values with spin–orbit coupling are our DFT code's without it, plus the changes that VASP finds in r²SCAN, since our DFT code can't add it with our PAW files that hold 4f electrons in the core."], "values": {"unscreened_plasma_energy_of_free_electrons_eV": 3.16, "least_unscreened_plasma_energy_over_polarisations_eV": 2.24, "polarisation_of_plasmon_and_onset": "across c", "lowest_plasmon_eV": 13.27, "interband_onset_eV": null, "reflectance_percent": {"450 nm": 39, "550 nm": 47, "633 nm": 59, "650 nm": 61}, "permittivity_at_633_nm": {"ε1": -4.2, "ε2": 17}, "dip_in_reflectance": {"wavelength_nm": 460, "reflectance_percent": 39}, "interband_ε2": {"0.5 eV": 18, "0.75 eV": 21, "1 eV": 50, "1.25 eV": 29, "1.5 eV": 25, "2 eV": 16, "3 eV": 13, "5 eV": 9.5}, "plasmonic_quality_−ε1/ε2_at_633_nm": 0.25, "colour_CIELAB": {"L*": 75, "a*": 6, "b*": 10, "C*": 11}, "sunlight_absorbed_by_an_opaque_piece_percent": 46, "daylight_through_a_10_nm_film_percent": 33, "width_of_hyperbolic_range_eV": 0.1, "absorption_of_a_small_sphere_in_water_um2_per_um3": {"400 to 700 nm": 17, "700 to 1350 nm": 4.3}, "mean_interband_ε2_from_800_to_2500_nm": 29}, "structure": {"cell": {"a": 4.549, "c": 7.487}, "sites": [["Dy", "2a", 0, 0, 0], ["Cu", "2c", "1/3", "2/3", 0.25], ["Pb", "2d", "1/3", "2/3", 0.75]], "relaxed_in": "r²SCAN", "starting_structure": "a calculated one from the Materials Project"}, "ground_state": {"method": "r²SCAN", "program": "our DFT code", "energy_above_hull_meV_per_atom": 94, "magnetic_order_without_4f_moments": "none"}, "notes_on_the_results": {"notes": ["The free electrons' plasma energy is 3.16 eV (3.5 across c and 2.2 along c). The plasmon is given for light polarised across c, where the crystal conducts best. That polarisation's ε₁ first rises through zero at 0.69 eV, but with an ε₂ of 17 that is too damped to count as a plasmon. The lowest zero that is sharp, or has little loss, is the plasmon at 13.27 eV.", "Up to 8 eV, the mean ε₂ of the transitions between bands has local peaks of 50 at 1.0 eV and 13 at 3.6 eV. For light polarised across c, the ε₂ of the transitions between bands is already over 1 at 0.3 eV, the lowest energy that is looked at, so no onset is given. A clear window, in which it stays under 1 just above the plasmon, is looked for only where the plasmon lies under 5 eV.", "At 633 nm, depending on the polarisation, it reflects 56% across c and 65% along c, a contrast of 10 points by the unrounded values.", "The absorption of a small sphere of it in water has no strong, clear peak between 0.5 and 5 eV, but rises to 54 μm² per μm³ by 5 eV. The sphere's plasmon needs ε₁ near −3.5 and a small ε₂.", "From 0.40 eV to 0.50 eV the crystal is hyperbolic: ε₁ is negative for one polarisation and positive for another, and in both larger in size than ε₂. The loss matters least at 0.42 eV, where ε is −47 + 42i across c and 24 + 20i along c. Its lower end is set by the positive ε₁, and just beyond it ε is 19 + 22i along c. Its upper end is set by the negative ε₁, and just beyond it ε is −28 + 28i across c.", "The remaining notes are on the crystal's structure and ground state.", "The crystal lies 94 meV per atom above another structure of this formula, one built by analogy with a form of DyAuPb, in space group F-43m."]}, "run_times": {"this_property": ["Our DFT code, r²SCAN single point with independent-particle optics (6 atoms, 600 k-points, 94 bands, k·p interpolation between the k-points): 56 s on 4 vCPUs (AMD EPYC)."]}}